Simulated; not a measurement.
{"formula": "Sc5Pt4Sn", "space_group": "P4/mmm", "property": "relaxed structure and formation energy", "method": {"name": "r²SCAN", "program": "our DFT code", "known_error": "On alloys and other crystals with few anions or none in our tests, it missed measured formation enthalpies by 0.05 eV per atom and volumes by 1.5% on average. Its competing phases and elements may have used any of our builds. Put on one zero, their energies agreed within 0.13 meV per atom in nine of ten, but about one magnetic run in fifty ended in another state."}, "notes": ["A learned potential took the relaxation's first steps, and DFT finished it. No distortion of lower symmetry was looked for, except any that an order of spins or orbitals brings, so the crystal may be unstable against one.", "The values with spin–orbit coupling rest on a further run, with no atom moved. All the others leave it out. In our tests on six compounds, our DFT code and VASP differed by 0.01 eV per atom on average in the coupling's effect on the formation energy.", "The hull is built from a list of measured and predicted phases of these elements, in the same method. Most of those were relaxed by a learned potential and then loosely by DFT, which in a few left the potential's cell as it was.", "In our tests the cohesive energies of 22 transition metals missed by 0.4 eV per atom on average, and a compound carries its elements' errors in proportion.", "The states at the Fermi level are averaged over about 0.1 eV.", "A label such as Sc1 counts that element's sites, in the structure's order.", "The formation energy is relative to hcp Sc (ferromagnetic in r²SCAN, unlike the real metal; the moments lower that metal by about 40 meV per Sc atom), fcc Pt and grey Sn.", "Our list of phases has no other structure of this formula, so none was compared.", "r²SCAN puts grey tin, the reference for Sn, about 0.1 eV per atom too far below white tin, the metal (against the real difference in Mehl et al., arXiv:2010.07168). So a metal's formation energy can be about 0.1 eV too high for each Sn atom, as our fit to measured intermetallics also finds, with a wide scatter. That changes its energy above the hull only where elemental Sn is a competing phase."], "values": {"formation_energy_eV_per_atom": -1.155, "energy_above_hull_meV_per_atom": 55, "cohesive_energy_eV_per_atom": 5.77, "band_gap_eV": 0.0, "states_at_fermi_level_per_eV_per_atom": 0.56, "unenhanced_sommerfeld_coefficient_mJ_per_K2_per_mol_of_atoms": 1.31, "density_g_per_cm3": 9.94, "volume_Å3_per_atom": 18.78, "magnetic_order": "none", "formation_energy_with_spin_orbit_eV_per_atom": -1.137, "band_gap_with_spin_orbit_eV": 0.0, "states_at_fermi_level_with_spin_orbit_per_eV_per_atom": 0.52, "dimensions_of_bonding": 3, "is_polar": false, "nearest_neighbours_Å": {"Sc–Pt": 2.83, "Sc–Sn": 3.19}, "neighbours": {"Sc1": "8 Pt at 2.83 Å and 6 Sc (2 at 3.27 and 4 at 3.28 Å)", "Sc2": "8 Pt (4 at 2.83 and 4 at 2.85 Å) and 6 Sc (1 at 3.27 and 5 at 3.28 Å)", "Sc3": "4 Pt at 2.85 Å, 4 Sn at 3.19 Å and 5 Sc at 3.28 Å", "Pt1": "8 Sc (4 at 2.83 and 4 at 2.85 Å) and 6 Pt (1 at 3.24 and 5 at 3.28 Å)", "Pt2": "8 Sc (4 at 2.83 and 4 at 2.85 Å) and 5 Pt at 3.28 Å", "Sn": "8 Sc at 3.19 Å and 4 Sn at 3.28 Å [cuboctahedron]"}, "shortest_distances_of_other_pairs_Å": {"Pt–Sn": 3.85}, "lowest_mixture_of_other_formulas": [{"formula": "ScPt", "space_group": "Cmcm", "share_of_atoms": 0.6, "formation_energy_eV_per_atom": -1.32, "structure_is_from": "OQMD"}, {"formula": "Sc2PtSn", "space_group": "P2_1/m", "share_of_atoms": 0.4, "formation_energy_eV_per_atom": -1.045, "structure_is_from": "Alexandria"}], "energy_above_that_mixture_meV_per_atom": 55}, "structure": {"cell": {"a": 3.277, "c": 17.481}, "sites": [["Sc", "1a", 0, 0, 0], ["Sc", "2g", 0, 0, 0.187], ["Sc", "2g", 0, 0, 0.3747], ["Pt", "2h", 0.5, 0.5, 0.0926], ["Pt", "2h", 0.5, 0.5, 0.28], ["Sn", "1d", 0.5, 0.5, 0.5]], "relaxed_in": "r²SCAN", "before_relaxation": {"source": "a calculated one from the Alexandria database", "space_group": "P4/mmm", "cell": {"a": 3.278, "c": 17.611}, "sites": [["Sc", "1a", 0, 0, 0], ["Sc", "2g", 0, 0, 0.1894], ["Sc", "2g", 0, 0, 0.3784], ["Pt", "2h", 0.5, 0.5, 0.094], ["Pt", "2h", 0.5, 0.5, 0.2831], ["Sn", "1d", 0.5, 0.5, 0.5]]}}, "notes_on_the_results": {"notes": ["The ScPt in the mixture lies 15 meV per atom below a measured form, which is in space group Pm-3m (COD 1523662).", "No lower state came from starting with parallel or opposed spins."]}, "run_times": {"relaxation_and_ground_state": ["The learned potential PET-MAD, first guess at the structure, which DFT may not use (10 atoms): 13 s on 4 vCPUs (AMD EPYC).", "Our DFT code, r²SCAN single point, 11 runs: from 9 s (10 atoms, 162 k-points, light settings) to 38 s (20 atoms, 81 k-points, spin-polarised, light settings) on 4 vCPUs (AMD EPYC), summing to 3.8 min.", "Our DFT code, r²SCAN single point, 2 runs (20 atoms, spin-polarised, light settings): 19 s (98 k-points) and 23 s (128 k-points) on 16 vCPUs (AMD EPYC).", "Our DFT code, r²SCAN relaxation (10 atoms, 256 k-points, 5 steps): 13 s on 16 vCPUs (AMD EPYC).", "Our DFT code, r²SCAN single point with band energies (10 atoms, 288 k-points, bands at 141 k-points): 11 s on 16 vCPUs (AMD EPYC).", "Our DFT code, r²SCAN single point with density of states (10 atoms, 98 k-points, 784-point k-mesh for the density of states): 21 s on 4 vCPUs (AMD EPYC).", "Our DFT code, r²SCAN+SOC single point with density of states (10 atoms, 98 k-points, 784-point k-mesh for the density of states): 21 s on 16 vCPUs (AMD EPYC).", "Together these used 40 vCPU-minutes."]}}